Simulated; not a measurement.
{"material": "amorphous Si₆₂Ca₂₂Al₁₆ oxynitride with 59% N", "family": "silicate glasses and oxynitrides", "design": {"base": "Si", "second": "Al", "second_percent": 16, "third": "Ca", "third_percent": 22, "fourth": null, "fourth_percent": 0, "nitrogen": 59}, "nominal_atomic_percent": {"Al": 6.92, "Ca": 9.51, "N": 33.49, "O": 23.27, "Si": 26.81}, "method": "One cell of this glass, which learned potentials quenched from the melt and DFT then relaxed. One cell's values scatter about the glass's. Springs kept the hot anions from pairing. So fast a quench leaves more disorder than a real glass has, and the composition may really crystallise or unmix. VASP then calculated the cells in r²SCAN+rVV10 at one k-point, without spin. A cell counts as relaxed if no force is over 0.15 eV/Å. A learned potential proposes how the ions follow a strain or a field, and directions in which it slides are pinned. That can leave one cell's modulus a fifth too high. The moduli are Voigt's averages, an upper bound. Neighbours are counted within 1.32 times the cation's usual distance to its three nearest anions, and their means are over the cations. The mean bond length averages each kind of bond's median. The formation energy is from the elements' crystals and molecules, whose runs had their own cutoff and k-meshes, with no correction. The electrons' responses are plain r²SCAN's. The spectrum is of independent electrons on a finer mesh, with the empty bands raised by HSE06's shift. Tauc's line is fitted where α is 30,000 to 200,000 per cm, and no gap is given where it ends well below the cells' lowest transitions. The index is at 633 nm, from ε∞ in a finite field, with that spectrum's dispersion.", "check_against_measurements": {"summary": "Against measurements on dense films and bulk glasses of oxides and oxynitrides, this method's mean error, and its root-mean-square error in a change, were: density 1% low and 5% (45 cases); Young's modulus 18% low and 21% (29 cases); index 1% high and 3% (34 cases); dielectric constant κ 3% low and 37% (76 cases); Tauc gap 13% low and 23% (31 cases, and 1 with no value). Over amorphous materials of all sorts, they were 1% high and 2% for 50 bond lengths, and 1% high and 13% for 53 coordination numbers. No formation energy or thermal conductivity was compared.", "properties": {"density": {"bar": "met", "least_change_taken_as_resolved": "12%"}, "Young's modulus": {"bar": "missed, with an error in a change of 21% (23% among films), against a bar of 11% and 64% for predicting no change", "least_change_taken_as_resolved": "26%"}, "refractive index": {"bar": "missed, with an error in a change of 4.1% among films, against a bar of 3.5% and 19% for predicting no change", "least_change_taken_as_resolved": "7%"}, "dielectric constant κ": {"bar": "missed, with an error in a change of 37% (45% among films), against a bar of 15% and 90% for predicting no change", "least_change_taken_as_resolved": "45%"}, "Tauc gap": {"bar": "missed, with an error in a change of 23%, against a bar of 9% and 39% for predicting no change", "least_change_taken_as_resolved": "26%"}, "mean bond length": {"bar": "missed, with an error in a change of 2.7% among films, against a bar of 2% and 22% for predicting no change", "least_change_taken_as_resolved": "4%"}, "mean coordination number": {"bar": "missed, with an error in a change of 13% (15% among films), against a bar of 10% and 69% for predicting no change", "least_change_taken_as_resolved": "17%"}}}, "atoms_in_the_cell": {"Al": 7, "Ca": 9, "N": 33, "O": 24, "Si": 27}, "density_g_per_cm3": 2.911, "youngs_modulus_gpa": 123.086, "mean_coordination": 4.488, "mean_bond_length_angstrom": 1.961, "formation_energy_ev_per_atom": -1.966, "static_dielectric_constant": 10.25, "refractive_index": 1.862, "tauc_gap_ev": 4.739, "bulk_modulus_gpa": 82.733, "shear_modulus_gpa": 49.154, "electronic_dielectric_constant": 3.376, "hse06_gap_between_levels_at_gamma_ev": 3.958, "failures": [], "structure_from_the_learned_potential": {"cubic_cell_side_angstrom": 10.715, "positions_angstrom": {"Al": [[3.874, 2.179, 10.439], [4.668, 8.989, 3.43], [6.053, 0.016, 5.312], [0.255, 9.491, 6.465], [6.013, 5.882, 8.407], [2.113, 8.449, 3.694], [1.186, 5.07, 4.075]], "Ca": [[4.889, 5.651, 3.687], [0.277, 6.116, 7.522], [9.037, 10.583, 2.936], [0.013, 3.018, 0.226], [5.723, 2.174, 3.127], [5.667, 10.498, 0.089], [4.656, 8.372, 7.022], [1.344, 2.394, 7.372], [10.276, 7.246, 0.733]], "N": [[3.444, 9.068, 4.839], [1.968, 10.048, 7.109], [6.053, 4.527, 9.732], [9.316, 4.137, 1.979], [8.895, 8.132, 4.359], [7.964, 9.012, 9.227], [7.662, 5.544, 4.111], [10.525, 1.053, 9.319], [9.628, 8.245, 7.089], [4.497, 3.346, 1.281], [1.497, 3.349, 4.913], [10.373, 5.754, 5.026], [7.401, 9.476, 1.325], [10.007, 9.581, 0.524], [6.124, 7.776, 3.134], [8.252, 6.851, 1.988], [9.586, 10.442, 5.603], [8.258, 2.912, 8.993], [10.538, 1.745, 3.196], [4.612, 7.005, 8.754], [3.298, 1.251, 8.722], [2.562, 2.004, 2.707], [4.612, 3.557, 4.891], [2.45, 9.64, 2.155], [4.435, 0.495, 6.171], [5.52, 10.312, 8.458], [1.873, 7.224, 0.542], [0.849, 7.063, 3.061], [6.969, 9.275, 6.308], [1.792, 9.72, 9.964], [2.104, 4.811, 2.382], [8.112, 0.531, 7.774], [5.66, 2.516, 7.633]], "O": [[3.277, 3.76, 6.994], [1.82, 0.686, 4.911], [5.683, 1.947, 10.095], [8.657, 4.69, 6.757], [5.679, 5.106, 6.861], [3.742, 0.721, 0.739], [5.557, 10.525, 3.625], [7.92, 1.843, 2.631], [1.06, 0.896, 0.887], [4.134, 8.648, 0.261], [8.948, 3.376, 4.557], [0.766, 8.442, 5.086], [2.303, 3.122, 0.126], [10.701, 3.999, 8.308], [9.654, 2.259, 6.729], [6.291, 7.325, 0.176], [7.339, 1.224, 5.304], [3.389, 7.284, 2.893], [9.818, 6.817, 9.311], [8.071, 0.648, 10.427], [6.502, 4.782, 1.832], [4.359, 5.916, 0.655], [2.673, 5.581, 5.052], [7.481, 6.733, 8.003]], "Si": [[4.792, 0.996, 7.782], [8.662, 1.016, 6.239], [2.452, 0.596, 1.724], [8.624, 8.986, 5.867], [8.842, 1.248, 9.113], [6.937, 7.903, 1.526], [8.703, 7.643, 8.488], [9.199, 2.757, 3.042], [1.306, 1.963, 3.923], [4.724, 7.209, 10.368], [8.04, 5.153, 2.304], [2.17, 6.486, 2.01], [2.986, 10.493, 5.651], [7.671, 7.188, 3.645], [0.358, 10.631, 10.487], [4.987, 3.692, 6.586], [2.505, 8.767, 0.571], [6.472, 3.0, 9.12], [5.386, 4.619, 0.592], [8.421, 9.758, 0.016], [8.88, 4.863, 5.129], [9.255, 3.539, 7.735], [10.477, 7.317, 4.344], [2.842, 3.436, 1.688], [2.404, 10.546, 8.658], [3.014, 3.993, 5.358], [7.091, 9.914, 8.002]]}}, "structure_relaxed_by_dft": {"cubic_cell_side_angstrom": 10.711, "positions_angstrom": {"Al": [[3.868, 2.18, 10.427], [4.7, 8.897, 3.487], [6.048, 10.706, 5.317], [0.255, 9.505, 6.468], [5.979, 5.887, 8.417], [2.09, 8.496, 3.682], [1.204, 5.096, 4.086]], "Ca": [[4.848, 5.588, 3.565], [0.359, 6.143, 7.564], [9.037, 10.578, 2.929], [0.035, 3.074, 0.121], [5.762, 2.132, 3.14], [5.634, 10.487, 0.09], [4.65, 8.35, 7.044], [1.33, 2.384, 7.302], [10.287, 7.228, 0.735]], "N": [[3.432, 9.059, 4.844], [1.96, 10.053, 7.111], [6.032, 4.517, 9.724], [9.368, 4.131, 1.962], [8.889, 8.114, 4.358], [7.972, 9.012, 9.223], [7.7, 5.511, 4.088], [10.522, 1.025, 9.264], [9.632, 8.228, 7.086], [4.516, 3.328, 1.304], [1.503, 3.362, 4.907], [10.39, 5.761, 5.06], [7.385, 9.48, 1.333], [9.996, 9.581, 0.545], [6.131, 7.721, 3.138], [8.255, 6.843, 1.97], [9.567, 10.433, 5.607], [8.262, 2.915, 8.992], [10.538, 1.695, 3.222], [4.562, 6.995, 8.79], [3.29, 1.267, 8.72], [2.543, 2.015, 2.7], [4.628, 3.569, 4.876], [2.297, 9.669, 2.138], [4.44, 0.489, 6.176], [5.499, 10.295, 8.464], [1.883, 7.218, 0.55], [0.861, 7.052, 3.075], [6.96, 9.261, 6.312], [1.765, 9.725, 9.96], [2.175, 4.836, 2.417], [8.071, 0.545, 7.756], [5.672, 2.51, 7.619]], "O": [[3.287, 3.72, 6.98], [1.833, 0.706, 4.932], [5.669, 1.937, 10.08], [8.624, 4.675, 6.743], [5.656, 5.118, 6.871], [3.699, 0.717, 0.728], [5.555, 10.456, 3.637], [7.94, 1.85, 2.608], [1.024, 0.967, 0.836], [4.101, 8.655, 0.318], [9.01, 3.371, 4.538], [0.759, 8.478, 5.068], [2.324, 3.165, 0.124], [10.706, 4.009, 8.29], [9.643, 2.256, 6.733], [6.259, 7.348, 0.18], [7.322, 1.218, 5.272], [3.408, 7.348, 2.892], [9.814, 6.806, 9.314], [8.07, 0.645, 10.409], [6.546, 4.751, 1.808], [4.379, 5.905, 0.718], [2.691, 5.591, 5.066], [7.451, 6.741, 8.022]], "Si": [[4.785, 0.997, 7.787], [8.642, 1.016, 6.223], [2.391, 0.619, 1.706], [8.616, 8.97, 5.869], [8.833, 1.244, 9.087], [6.937, 7.902, 1.525], [8.7, 7.636, 8.48], [9.239, 2.742, 3.021], [1.309, 1.968, 3.929], [4.679, 7.209, 10.407], [8.077, 5.135, 2.291], [2.197, 6.5, 2.023], [2.99, 10.489, 5.66], [7.683, 7.155, 3.636], [0.333, 10.636, 10.479], [5.001, 3.689, 6.573], [2.456, 8.79, 0.587], [6.471, 2.995, 9.109], [5.401, 4.592, 0.596], [8.411, 9.754, 0.024], [8.909, 4.852, 5.126], [9.246, 3.546, 7.728], [10.483, 7.318, 4.357], [2.859, 3.445, 1.701], [2.376, 10.568, 8.662], [3.026, 3.996, 5.351], [7.075, 9.91, 8.01]]}}, "run_times": ["melt and quench on the learned potential PET-MAD-S 1.6 (with VASP's single points, to correct its pressure), 6 runs (97 to 104 atoms): 5,362 to 8,436 s each on 4 vCPUs (AMD EPYC).", "r²SCAN+rVV10 relaxation in VASP, 6 runs (97 to 104 atoms): 302 to 1,426 s each on 16 vCPUs (AMD EPYC, Intel Xeon).", "r²SCAN response to a field in VASP, 4 runs (97 to 104 atoms): 1,335 to 2,182 s each on 16 vCPUs (AMD EPYC).", "r²SCAN+rVV10 force constants in VASP, 4 runs (97 to 104 atoms): 546 to 713 s each on 16 vCPUs (AMD EPYC, Intel Xeon).", "r²SCAN+rVV10 elastic constants in VASP, 6 runs (97 to 104 atoms): 725 to 1,204 s each on 16 vCPUs (AMD EPYC, Intel Xeon).", "HSE06 levels in VASP, 4 runs (97 to 104 atoms): 104 to 287 s each on 16 vCPUs (AMD EPYC).", "r²SCAN optical spectrum in VASP, 4 runs (97 to 104 atoms): 649 to 771 s each on 16 vCPUs (AMD EPYC)."]}